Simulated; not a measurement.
{"material": "Sn(100) on Al-ended Ta₂AlC(0001) (211 MAX structure)", "family": "metal films on conducting carbides and nitrides", "design": {"metal": "Sn(100)", "substrate": "Ta2AlC(0001):Al"}, "interface": "Sn(100) on Al-ended Ta₂AlC(0001) (211 MAX structure)", "metal_structure": "β-tin", "model": "A clean film on a clean face, at 0 K. It is strained to a common cell with at least six of its atoms to a layer, and never to a smaller one or a multiple of that, even where the two lattices match, so it usually meets the face at many different sites. The work of adhesion is the work to part them, or twice the metal's surface energy if that is less. The contact angle follows from it by the Young–Dupré equation.", "method": "r²SCAN+rVV10 with PAW at 450 eV, in the DFT code. The learned potential PET-MAD searched for the face's reconstruction and the film's placing, and DFT relaxed the lowest that it found, with the ceramic's lower half held and the film's outer layers rigid. There is no dipole correction. Each material's crystal and surface energy, and an insulator's band edges, were calculated once beforehand, and aren't among this design's timed runs.", "check_against_measurements": {"summary": "The work of adhesion was compared with published wetting, mostly read at second hand (Samsonov 1980, Xiao 1996, Nicholas 1998, Frage 2002, and others). Nearly all is of liquid drops, whose works were divided by 0.78, the median ratio of the liquids' measured tensions to the calculated surface energies. Only six pairs on these crystals were scored, too few for a verdict. Changes between Ag, Cu, Co and Ni on TiN were 0.89 J/m² off, against 1.68 for predicting none. The one change of substrate was 2.7 J/m² off, against a single doubtful angle for Co on ZrN, so the least change is supported only for a change of metal. On TiN and TiC, Ag, Cu, Co and Sn came out 0.5 to 1.2 J/m² too high. Pairs that reacted in the laboratory or were disputed were left out, though some are allowed here, such as Co on TiC. The angle was not scored, and the height is unchecked. Those six are all on the rock salt structure. Two that were found later, Cu on Mo₂C and Ag on Ti₂SnC, were missed by 0.1 and 0.2 J/m². The second was calculated to wet fully, so its value is just twice silver's surface energy. The other structures are unchecked, as are films of Sb, Bi and compounds.", "properties": {"work of adhesion": {"bar": "missed, with an error in a change of 1.30 J/m² where at most 0.45 was allowed, on 4 independent changes where 8 were needed", "least_change_taken_as_resolved": "1.5 J/m²"}}}, "known_limit": "The work to part is the strained film's, while the metal's surface energy is the unstrained one. The contact angle, the cap on the work of adhesion and any interface energy therefore mix the two, and may be biased where the strain changes the film's area by over 5%, as it does in this cell. The size of that bias wasn't calculated.", "warnings": ["This face's ending names its highest atoms, or an ionic crystal's highest cation, which needn't make up its whole outer plane."], "work_of_adhesion_J_per_m2": 1.19, "work_to_part_J_per_m2": 1.83, "work_to_part_before_sides_relax_J_per_m2": 1.98, "work_to_part_by_PET_MAD_J_per_m2": 1.37, "given_back_as_sides_relax_J_per_m2": {"film": 0.13, "ceramic": 0.01}, "contact_angle_degrees": 0, "metal_surface_energy_J_per_m2": 0.59, "ceramic_surface_energy_mean_of_both_faces_J_per_m2": 2.78, "first_layer_above_highest_ceramic_atom_angstrom": 2.5, "first_layer_to_nearest_ceramic_atom": {"Sn–Al": {"least_angstrom": 2.73, "mean_angstrom": 2.82, "film_atoms": 10, "film_atoms_near_the_least": 10, "near_means_within_angstrom": 0.35}, "Sn–Ta": {"least_angstrom": 4.61, "mean_angstrom": 4.88, "film_atoms": 10, "film_atoms_near_the_least": 8, "near_means_within_angstrom": 0.35}, "Sn–C": {"least_angstrom": 5.94, "mean_angstrom": 6.1, "film_atoms": 10, "film_atoms_near_the_least": 8, "near_means_within_angstrom": 0.35}}, "in_the_top_angstrom_of_a_cell_of_the_bare_face": "1 Al", "area_angstrom2": 97.9, "film_principal_strains": [0.0461, 0.0108], "angle_as_laid_between_film_shortest_in_plane_bond_and_face_shortest_repeat_degrees": 14.6, "k_mesh": [4, 2, 1], "crystals": ["Ta₂AlC is indexed in P63/mmc, with a = 3.069 Å, c = 13.909 Å, as DFT relaxed it. It started from the Materials Project's entry mp-1025441, which PET-MAD relaxed first."], "structure_relaxed_by_PET_MAD": {"cell_angstrom": [[-3.069, 5.315, 0.0], [-13.809, -7.973, 0.0], [0.0, 0.0, 33.906]], "elements": ["Al", "Al", "Al", "Al", "Al", "Al", "Al", "Al", "Al", "Al", "Al", "Al", "Ta", "Ta", "Ta", "Ta", "Ta", "Ta", "Ta", "Ta", "Ta", "Ta", "Ta", "Ta", "C", "C", "C", "C", "C", "C", "C", "C", "C", "C", "C", "C", "Ta", "Ta", "Ta", "Ta", "Ta", "Ta", "Ta", "Ta", "Ta", "Ta", "Ta", "Ta", "Al", "Al", "Al", "Al", "Al", "Al", "Al", "Al", "Al", "Al", "Al", "Al", "Ta", "Ta", "Ta", "Ta", "Ta", "Ta", "Ta", "Ta", "Ta", "Ta", "Ta", "Ta", "C", "C", "C", "C", "C", "C", "C", "C", "C", "C", "C", "C", "Ta", "Ta", "Ta", "Ta", "Ta", "Ta", "Ta", "Ta", "Ta", "Ta", "Ta", "Ta", "Sn", "Sn", "Sn", "Sn", "Sn", "Sn", "Sn", "Sn", "Sn", "Sn", "Sn", "Sn", "Sn", "Sn", "Sn", "Sn", "Sn", "Sn", "Sn", "Sn", "Sn", "Sn", "Sn", "Sn", "Sn", "Sn", "Sn", "Sn", "Sn", "Sn", "Sn", "Sn", "Sn", "Sn", "Sn", "Sn", "Sn", "Sn", "Sn", "Sn"], "positions_angstrom": [[-13.759, -4.398, 17.155], [-12.253, -7.021, 17.164], [-10.738, -4.437, 17.162], [-9.19, -1.744, 17.179], [-12.3, -1.798, 17.164], [-7.663, -4.388, 17.172], [-6.222, -1.802, 17.184], [-4.578, 0.823, 17.208], [-7.71, 0.884, 17.164], [-2.985, -1.873, 17.204], [-1.536, 0.883, 17.156], [-3.073, 3.546, 17.173], [-12.276, -3.538, 14.979], [-10.746, -6.193, 14.981], [-9.205, -3.543, 14.988], [-7.673, -0.878, 14.991], [-10.744, -0.889, 14.988], [-6.139, -3.539, 14.989], [-4.582, -0.906, 15.0], [-3.063, 1.776, 14.991], [-6.117, 1.755, 14.995], [-1.52, -0.882, 14.984], [-13.81, -6.196, 14.966], [-15.338, -3.537, 14.964], [-13.806, -2.652, 13.715], [-12.274, -5.31, 13.715], [-10.738, -2.654, 13.724], [-9.204, 0.002, 13.728], [-9.204, -5.311, 13.726], [-7.668, -2.654, 13.727], [-6.123, -0.008, 13.735], [-4.596, 2.655, 13.727], [-4.59, -2.666, 13.734], [-3.062, -0.003, 13.733], [-1.534, 2.66, 13.718], [0.003, 0.001, 13.715], [-13.808, -4.424, 12.45], [-12.275, -7.08, 12.449], [-10.738, -4.423, 12.456], [-9.204, -1.768, 12.46], [-12.274, -1.765, 12.456], [-7.67, -4.426, 12.46], [-6.132, -1.772, 12.464], [-4.598, 0.88, 12.463], [-7.666, 0.886, 12.464], [-3.064, -1.776, 12.463], [-1.539, 0.886, 12.454], [-3.071, 3.542, 12.452], [-12.275, -3.543, 10.207], [-10.74, -6.201, 10.207], [-9.206, -3.543, 10.207], [-7.672, -0.886, 10.207], [-10.74, -0.886, 10.207], [-6.137, -3.543, 10.207], [-4.603, -0.886, 10.207], [-3.069, 1.772, 10.207], [-6.137, 1.772, 10.207], [-1.534, -0.886, 10.207], [-13.809, -6.201, 10.207], [-15.343, -3.543, 10.207], [-13.807, -4.429, 7.965], [-15.342, -1.771, 7.965], [-10.739, -4.429, 7.965], [-9.204, -1.771, 7.965], [-12.273, -1.771, 7.965], [-10.738, 0.886, 7.965], [-6.136, -1.771, 7.965], [-4.601, 0.886, 7.965], [-7.67, 0.886, 7.965], [-6.136, 3.544, 7.965], [-1.532, 0.886, 7.965], [-3.067, 3.544, 7.965], [-13.807, -2.657, 6.7], [-12.273, -5.314, 6.7], [-10.738, -2.657, 6.7], [-9.204, 0.001, 6.7], [-12.273, 0.001, 6.7], [-7.67, -2.657, 6.7], [-6.135, 0.001, 6.7], [-4.601, 2.658, 6.7], [-7.67, 2.658, 6.7], [-3.067, 0.001, 6.7], [-15.341, -5.314, 6.7], [-16.876, -2.657, 6.7], [-12.272, -3.542, 5.5], [-13.806, -0.885, 5.5], [-9.203, -3.542, 5.5], [-7.669, -0.885, 5.5], [-10.738, -0.885, 5.5], [-9.203, 1.773, 5.5], [-4.6, -0.885, 5.5], [-3.066, 1.773, 5.5], [-6.135, 1.773, 5.5], [-4.6, 4.43, 5.5], [-13.806, -6.2, 5.5], [-15.341, -3.542, 5.5], [-5.687, 6.225, 19.748], [-8.406, 4.611, 19.678], [-11.044, 2.752, 19.676], [-13.922, 1.293, 19.888], [-16.564, -0.445, 19.635], [-4.519, 3.381, 19.704], [-7.217, 1.724, 19.78], [-9.858, -0.11, 19.667], [-12.654, -1.517, 19.888], [-15.38, -3.312, 19.563], [-2.78, 4.198, 22.624], [-5.535, 2.583, 22.632], [-8.327, 0.997, 22.606], [-11.028, -0.627, 22.606], [-13.851, -2.253, 22.622], [-4.492, 6.757, 22.619], [-7.252, 5.134, 22.642], [-10.014, 3.564, 22.619], [-12.713, 1.938, 22.632], [-15.535, 0.324, 22.599], [-5.448, 6.181, 25.472], [-8.21, 4.587, 25.472], [-10.971, 2.992, 25.472], [-13.733, 1.398, 25.472], [-16.495, -0.197, 25.472], [-4.604, 3.125, 25.472], [-7.366, 1.53, 25.472], [-10.128, -0.064, 25.472], [-12.889, -1.659, 25.472], [-15.651, -3.253, 25.472], [-2.533, 4.321, 28.406], [-5.294, 2.726, 28.406], [-8.056, 1.132, 28.406], [-10.818, -0.463, 28.406], [-13.58, -2.057, 28.406], [-4.757, 6.58, 28.406], [-7.519, 4.985, 28.406], [-10.281, 3.391, 28.406], [-13.043, 1.796, 28.406], [-15.805, 0.202, 28.406]]}, "structure_relaxed_by_DFT": {"cell_angstrom": [[-3.069, 5.315, 0.0], [-13.809, -7.973, 0.0], [0.0, 0.0, 33.906]], "elements": ["Al", "Al", "Al", "Al", "Al", "Al", "Al", "Al", "Al", "Al", "Al", "Al", "Ta", "Ta", "Ta", "Ta", "Ta", "Ta", "Ta", "Ta", "Ta", "Ta", "Ta", "Ta", "C", "C", "C", "C", "C", "C", "C", "C", "C", "C", "C", "C", "Ta", "Ta", "Ta", "Ta", "Ta", "Ta", "Ta", "Ta", "Ta", "Ta", "Ta", "Ta", "Al", "Al", "Al", "Al", "Al", "Al", "Al", "Al", "Al", "Al", "Al", "Al", "Ta", "Ta", "Ta", "Ta", "Ta", "Ta", "Ta", "Ta", "Ta", "Ta", "Ta", "Ta", "C", "C", "C", "C", "C", "C", "C", "C", "C", "C", "C", "C", "Ta", "Ta", "Ta", "Ta", "Ta", "Ta", "Ta", "Ta", "Ta", "Ta", "Ta", "Ta", "Sn", "Sn", "Sn", "Sn", "Sn", "Sn", "Sn", "Sn", "Sn", "Sn", "Sn", "Sn", "Sn", "Sn", "Sn", "Sn", "Sn", "Sn", "Sn", "Sn", "Sn", "Sn", "Sn", "Sn", "Sn", "Sn", "Sn", "Sn", "Sn", "Sn", "Sn", "Sn", "Sn", "Sn", "Sn", "Sn", "Sn", "Sn", "Sn", "Sn"], "positions_angstrom": [[-13.776, -4.432, 17.115], [-12.303, -7.009, 17.13], [-10.754, -4.404, 17.117], [-9.186, -1.731, 17.139], [-12.328, -1.796, 17.117], [-7.659, -4.396, 17.134], [-6.245, -1.808, 17.158], [-4.569, 0.912, 17.177], [-7.697, 0.908, 17.115], [-2.969, -1.851, 17.164], [-1.549, 0.893, 17.104], [-3.101, 3.564, 17.128], [-12.289, -3.543, 14.937], [-10.762, -6.192, 14.945], [-9.207, -3.539, 14.948], [-7.679, -0.873, 14.947], [-10.756, -0.893, 14.951], [-6.147, -3.536, 14.946], [-4.598, -0.897, 14.967], [-3.08, 1.781, 14.946], [-6.132, 1.765, 14.948], [-1.537, -0.881, 14.937], [-13.826, -6.201, 14.925], [-15.346, -3.537, 14.927], [-13.814, -2.649, 13.68], [-12.284, -5.31, 13.676], [-10.744, -2.656, 13.689], [-9.215, 0.003, 13.693], [-9.212, -5.311, 13.693], [-7.676, -2.651, 13.688], [-6.131, -0.004, 13.699], [-4.608, 2.66, 13.684], [-4.601, -2.658, 13.698], [-3.077, 0.002, 13.696], [-1.544, 2.663, 13.681], [-0.004, 0.002, 13.679], [-13.813, -4.423, 12.42], [-12.278, -7.081, 12.421], [-10.74, -4.423, 12.428], [-9.207, -1.766, 12.43], [-12.276, -1.765, 12.429], [-7.672, -4.425, 12.43], [-6.134, -1.769, 12.435], [-4.603, 0.886, 12.432], [-7.668, 0.889, 12.435], [-3.072, -1.769, 12.432], [-1.54, 0.889, 12.427], [-3.073, 3.547, 12.423], [-12.275, -3.543, 10.207], [-10.74, -6.201, 10.207], [-9.206, -3.543, 10.207], [-7.672, -0.886, 10.207], [-10.74, -0.886, 10.207], [-6.137, -3.543, 10.207], [-4.603, -0.886, 10.207], [-3.069, 1.772, 10.207], [-6.137, 1.772, 10.207], [-1.534, -0.886, 10.207], [-13.809, -6.201, 10.207], [-15.343, -3.543, 10.207], [-13.807, -4.429, 7.965], [-15.342, -1.771, 7.965], [-10.739, -4.429, 7.965], [-9.204, -1.771, 7.965], [-12.273, -1.771, 7.965], [-10.738, 0.886, 7.965], [-6.136, -1.771, 7.965], [-4.601, 0.886, 7.965], [-7.67, 0.886, 7.965], [-6.136, 3.544, 7.965], [-1.532, 0.886, 7.965], [-3.067, 3.544, 7.965], [-13.807, -2.657, 6.7], [-12.273, -5.314, 6.7], [-10.738, -2.657, 6.7], [-9.204, 0.001, 6.7], [-12.273, 0.001, 6.7], [-7.67, -2.657, 6.7], [-6.135, 0.001, 6.7], [-4.601, 2.658, 6.7], [-7.67, 2.658, 6.7], [-3.067, 0.001, 6.7], [-15.341, -5.314, 6.7], [-16.876, -2.657, 6.7], [-12.272, -3.542, 5.5], [-13.806, -0.885, 5.5], [-9.203, -3.542, 5.5], [-7.669, -0.885, 5.5], [-10.738, -0.885, 5.5], [-9.203, 1.773, 5.5], [-4.6, -0.885, 5.5], [-3.066, 1.773, 5.5], [-6.135, 1.773, 5.5], [-4.6, 4.43, 5.5], [-13.806, -6.2, 5.5], [-15.341, -3.542, 5.5], [-5.448, 6.062, 19.737], [-8.258, 4.616, 19.609], [-11.023, 2.81, 19.618], [-13.768, 1.261, 19.824], [-16.438, -0.336, 19.626], [-4.528, 3.09, 19.639], [-7.281, 1.597, 19.735], [-9.936, -0.09, 19.654], [-12.658, -1.657, 19.833], [-15.486, -3.33, 19.535], [-2.699, 4.195, 22.494], [-5.434, 2.575, 22.517], [-8.26, 1.032, 22.508], [-10.954, -0.609, 22.477], [-13.798, -2.245, 22.55], [-4.517, 6.681, 22.527], [-7.28, 5.06, 22.529], [-10.059, 3.537, 22.445], [-12.772, 1.875, 22.564], [-15.573, 0.285, 22.506], [-5.441, 6.178, 25.374], [-8.203, 4.583, 25.374], [-10.965, 2.989, 25.374], [-13.726, 1.394, 25.374], [-16.488, -0.2, 25.374], [-4.597, 3.122, 25.374], [-7.359, 1.527, 25.374], [-10.121, -0.068, 25.374], [-12.883, -1.662, 25.374], [-15.644, -3.256, 25.374], [-2.526, 4.318, 28.307], [-5.288, 2.723, 28.307], [-8.05, 1.128, 28.307], [-10.811, -0.466, 28.307], [-13.573, -2.061, 28.307], [-4.751, 6.576, 28.307], [-7.513, 4.982, 28.307], [-10.274, 3.387, 28.307], [-13.036, 1.793, 28.307], [-15.798, 0.198, 28.307]]}, "work_of_adhesion_is_capped": "The calculated work to part is larger than the metal's own work of cohesion, so the work of adhesion is the latter. The work to part is the interface's, and a margin of under about 0.1 J/m² doesn't settle which would break first.", "run_times": ["search of a film's placings with PET-MAD (136 atoms): 62 s on 16 vCPUs (AMD EPYC).", "r²SCAN+rVV10 relaxation of a slab, 5 runs (40 to 136 atoms): 37 to 901 s each on 16 vCPUs (AMD EPYC, Intel Xeon)."]}